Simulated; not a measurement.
{"formula": "AgCuS", "space_group": "Cmcm", "property": "relaxed structure and formation energy", "method": {"name": "r²SCAN", "program": "dft", "known_error": "On compounds other than oxides and halides in our tests, it missed measured formation enthalpies by 0.06 eV per atom and volumes by 1.6% on average. Its competing phases and elements may have used any of our builds. Put on one zero, their energies agreed within 0.13 meV per atom in nine of ten, but about one magnetic run in fifty ended in another state."}, "notes": ["The hull is built from a list of measured and predicted phases of these elements, in the same method. Most of those were relaxed by a learned potential and then loosely by DFT, which in a few left the potential's cell as it was.", "In our tests the cohesive energies of 22 transition metals missed by 0.4 eV per atom on average, and a compound carries its elements' errors in proportion.", "The formation energy is relative to fcc Ag, fcc Cu and orthorhombic S₈.", "r²SCAN puts Cu's and Ag's filled d levels too high, so such a compound's gap is typically 0.6 to 1.1 eV too narrow, and can close."], "caution": "Some of these results are doubtful; see the notes after them.", "structure": {"cell": {"a": 3.93, "b": 6.767, "c": 8.273}, "sites": [["Ag", "4a", 0, 0, 0], ["Cu", "4c", 0, 0.4708, 0.25], ["S", "4c", 0, 0.8072, 0.25]], "relaxed_in": "r²SCAN", "before_relaxation": {"source": "a measured one from the Crystallography Open Database", "space_group": "Cmc2_1", "cell": {"a": 4.059, "b": 6.617, "c": 7.967}, "sites": [["Ag", "4a", 0, 0.005, 0], ["Cu", "4a", 0, 0.4328, 0.2486], ["S", "4a", 0, 0.2141, 0.7484]]}}, "values": {"formation_energy_eV_per_atom": -0.178, "energy_above_hull_meV_per_atom": 17, "cohesive_energy_eV_per_atom": 3.42, "band_gap_eV": 0.4, "gap_is_direct": false, "least_direct_gap_eV": 0.43, "density_g_per_cm3": 6.14, "volume_Å3_per_atom": 18.33, "magnetic_order": "none", "dimensions_of_bonding": 3, "is_polar": false, "nearest_neighbours_Å": {"Cu–S": 2.26, "Ag–S": 2.45}, "neighbours": {"Ag": "2 S at 2.45 Å (180° apart) and 4 Cu at 2.86 Å", "Cu": "3 S (2 at 2.26 and 1 at 2.28 Å) and 4 Ag at 2.86 Å [CuS₃ trigonal plane]", "S": "3 Cu (2 at 2.26 and 1 at 2.28 Å) and 2 Ag at 2.45 Å [distorted SCu₃Ag₂ square pyramid]"}, "shortest_distances_of_other_pairs_Å": {"Ag–Ag": 3.91, "Cu–Cu": 3.91}, "lowest_mixture_of_other_formulas": [{"formula": "CuS", "space_group": "R-3m", "share_of_atoms": 0.667, "formation_energy_eV_per_atom": -0.293, "structure_is_from": "our own calculations"}, {"formula": "Ag", "share_of_atoms": 0.333}], "energy_above_that_mixture_meV_per_atom": 17}, "measured": ["Measured at an unlisted temperature: a = 4.060 Å, b = 6.660 Å and c = 7.990 Å (Zeitschrift für Kristallographie 106, 299, 1955; COD 8103391). The relaxed volume is 1.8% larger. In the measured cell, the relaxed fractional coordinates put every atom within 0.08 Å of its measured place.", "The calculation began from the structure of COD 9011275 (doi:10.1107/S0108768191008340).", "The measured hardness is 0.294 GPa, a Vickers hardness under 0.98 N, ranging to 0.314 GPa, by indentation (quoted on the web site msaweb.org).", "The measured thermal conductivity of the lattice is about 0.5 W/(m K), over a range that takes in superionic phases above 361 K, from 300 to 550 K (quoted by Guin and Biswas, Physical Chemistry Chemical Physics, 2015).", "Measured on AgCuS (room-temperature orthorhombic (beta), Cmc21): band gap 0.9 eV (optical diffuse reflectance).", "Measured on AgCuS (room-temperature orthorhombic (beta), Cmc21): band gap 1.25 eV (powder, 300 K, diffuse reflectance).", "Measured: density 6.26 g/cm³ (stromeyerite, from X-ray cell).", "Measured: density 6.33 g/cm³ (stromeyerite, calculated from X-ray cell).", "Measured: volume 18.00 Å³/atom (diffraction)."], "notes_on_the_results": {"notes": ["DFT reaches this structure both by itself and after a learned potential has taken the relaxation's first steps. No distortion of lower symmetry was looked for, except any that an order of spins or orbitals brings, so the crystal may be unstable against one.", "With a gap as narrow as this crystal's, r²SCAN can put the wrong valley lowest, as it does in Ge.", "The crystal's relaxation began in space group Cmc2_1 with 6 atoms in the primitive cell, and ended within 0.03 Å of the higher symmetry of space group Cmcm.", "Through its 3 S, Cu shares corners with 6 Cu (Cu–S–Cu 119 to 121°). That count leaves out Ag.", "The CuS in the mixture lies 8 meV per atom below a measured form, which is in space group P6_3/mmc (COD 9009723).", "Another structure of this formula, one from the Materials Project in space group Pnma, lies 1 meV per atom below the crystal, which counts as a tie, and its volume is about 3% smaller.", "The relaxed crystal is itself among the listed phases, one from the Materials Project, and the Materials Project or the COD lists a sample in its space group.", "No moments survive from a start with parallel spins.", "The band gap is indirect, from Γ to a point near k = (0, 0.07, 0). At their nearest, the two edges' k-points lie 0.06 Å⁻¹ apart. The least direct gap lies at a point near k = (0, 0.07, 0). Here k is in the reciprocal axes of the conventional cell."]}, "run_times": {"relaxation_and_ground_state": ["r²SCAN single point, 4 runs (6 atoms): from 14 s (108 k-points, spin-polarised) to 20 s (512 k-points) on 4 vCPUs (AMD EPYC), summing to 64 s.", "r²SCAN relaxation, 3 runs (6 atoms): from 13 s (108 k-points, 5 steps) to 24 s (192 k-points, 7 steps) on 4 vCPUs (AMD EPYC), summing to 55 s.", "r²SCAN single point with band energies, 3 runs (6 atoms, 216 k-points): from 10 s (bands at 11 k-points) to 25 s (bands at 193 k-points) on 4 vCPUs (AMD EPYC), summing to 48 s.", "Together these used 11 vCPU-minutes."]}}